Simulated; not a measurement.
{"material": "amorphous SiO₂/largely crystalline HfO₂ with an oxide layer of 50% B and 50% V", "family": "dipole layers between amorphous silica and largely crystalline hafnia", "design": {"dopant": "B", "codopant": "V", "share": 50}, "added_cations_1e14_per_cm2": {"B": 3.63, "V": 3.63}, "method": "Learned potentials made this structure. NEP89 quenched the two films, and PET-MAD relaxed them, and then, with every mass set to 25 u, melted the middle of the stack at 5000 K, held it at 3200 K for 4.5 ps, cooled it to 1400 K in 9 ps and then to 100 K, and relaxed it. r²SCAN at 500 eV (PAW, Γ point, dipole correction) then relaxed it for up to 12 steps, towards 0.12 eV/Å. Atoms tagged 0 stayed where the potentials put them, and those tagged 2 moved as one body. The undoped stacks' and crystalline oxides' values were calculated beforehand in the DFT code, with the same PAW files. A threshold shift is the vacuum step of a blank, which is the same stack with a layer of HfO₂, less this stack's.", "check_against_measurements": "This method missed its check: for six elements, differences between mean shifts were 0.32 V off, where 0.25 was allowed and predicting no change gives 0.44. That supports a large change's direction, and not its size. The other quantities are unchecked. No measured shift was compared for B. No measured shift was compared for V.", "limits": "There is no silicon channel, gate metal or fixed charge, and the layer was put at the interface by hand. The potentials have no explicit long-range electrostatics. PET-MAD's energies favour large dipoles more than r²SCAN's do, so it probably exaggerates differences between layers. The slab's free faces can set its gap. The melt's height is fixed by an assumed volume for each oxide, which the added thickness mostly repeats.", "note": "This is one small glass. Its step scatters from glass to glass by 0.6 to 1.2 V, depending on the layer, so only the mean of many is a prediction. A state's shares are as the DFT code divides it among the atoms, and another division would give other shares.", "zero_of_the_shifts": "The blank only adds HfO₂ to HfO₂, which should shift nothing, yet its vacuum step lies 0.26 ± 0.05 V from that of the stack with no layer, for an unknown cause. So the zero of these shifts is unsure by about that much, and those from the blank were mostly more negative than the measured ones. This layer's mean shift is negative from the blank and positive from the stack with no layer, so the calculation doesn't show which way it moves a threshold.", "threshold_shift_of_all_cells_V": {"mean": -0.164, "standard_error": 0.074, "cells": 119, "mean_from_the_stack_with_no_layer": 0.111}, "r2SCAN": {"vacuum_step_hafnia_less_silica_eV": -1.859, "slab_gap_eV": 2.237, "highest_filled_state_shares": {"O": 0.94, "Si": 0.0, "Hf": 0.05, "V": 0.01, "B": 0.0}, "lowest_empty_state_shares": {"O": 0.26, "Si": 0.0, "Hf": 0.02, "V": 0.71, "B": 0.01}, "threshold_shift_V": 0.757, "largest_force_left_eV_per_angstrom": 0.098, "dopants": {"B": {"effective_coordination_number": 2.95, "oxygen_bond_angstrom": 1.367, "share_of_its_oxygens_on_Si": 0.33, "share_of_its_oxygens_on_Hf": 0.42}, "V": {"effective_coordination_number": 3.87, "oxygen_bond_angstrom": 1.721, "share_of_its_oxygens_on_Si": 0.0, "share_of_its_oxygens_on_Hf": 0.67}}, "Si_O_Si_bridges": 45, "oxygens_on_one_Si": 6, "O_O_bonds": 0}, "structure_from_the_learned_potentials": {"cell_angstrom": [10.5, 10.5, 29.0], "elements": "O Si O Si O O Si Si O Si O Si O O O O Si O O O O Si Si O O O Si O O O O O Si O O O O Si O O O O Si O O Si Si Si O O O Si O O Si O O O O O O Si Si O O O O O Si Si Si Si O O O O O Hf O Hf O Hf O O O O Hf O O O Hf O O O Hf Hf O O O O O Hf O O O Hf O O O O O Hf Hf Hf Hf Hf Hf O O Hf O O O O Hf Hf O Hf O O Hf O Hf O O O O Hf Hf Hf O O O O O V V O O O O O O O O B V B B O O O O O V O B O", "tags": "110001111000001110101000011001101010100010010100000011001001111111111100121211121111221212211211111221221222122112122122212212122222111122121211111111111111111111111111", "positions_angstrom": [[5.868, 8.254, 16.887], [6.905, 2.538, 11.169], [5.775, 4.204, 5.413], [0.482, 7.724, 6.057], [7.397, 4.171, 7.423], [2.97, 3.64, 9.756], [5.779, 10.386, 10.813], [5.634, 8.164, 13.256], [6.613, 3.901, 12.04], [7.151, 4.893, 5.976], [1.87, 5.605, 8.292], [2.647, 4.184, 8.302], [4.549, 8.046, 6.314], [10.038, 4.964, 7.288], [6.965, 2.742, 9.541], [5.697, 5.696, 10.539], [5.642, 7.056, 9.738], [0.224, 9.252, 5.512], [7.12, 7.813, 9.769], [6.677, 8.81, 7.427], [5.807, 1.365, 11.487], [1.114, 0.074, 5.965], [10.056, 5.0, 5.657], [2.691, 8.866, 8.218], [0.391, 0.531, 7.333], [1.634, 4.69, 11.692], [2.846, 3.661, 11.355], [0.072, 7.45, 7.632], [1.223, 1.496, 5.184], [10.351, 5.858, 9.859], [0.346, 1.026, 11.865], [8.544, 4.627, 5.152], [3.374, 9.232, 9.669], [0.797, 4.043, 5.176], [2.669, 2.073, 11.694], [3.434, 2.932, 5.468], [7.061, 10.272, 9.8], [5.918, 7.465, 6.946], [4.088, 4.281, 7.567], [10.306, 6.548, 5.174], [3.528, 2.286, 17.988], [8.363, 1.619, 7.518], [0.286, 5.98, 8.313], [10.067, 3.488, 10.89], [2.669, 10.062, 6.018], [9.776, 5.849, 13.995], [9.507, 0.617, 8.14], [7.537, 9.067, 8.773], [5.611, 6.534, 8.238], [2.092, 7.518, 6.005], [8.942, 9.605, 8.245], [4.738, 3.371, 6.371], [8.303, 1.865, 11.677], [9.858, 1.242, 9.567], [7.131, 2.637, 7.908], [1.788, 3.089, 7.43], [9.922, 5.832, 12.382], [5.706, 2.26, 7.141], [6.842, 6.506, 6.009], [7.092, 8.441, 13.936], [4.534, 10.358, 9.75], [9.771, 1.905, 11.02], [5.498, 5.128, 12.02], [5.538, 6.53, 12.909], [4.099, 4.328, 12.096], [4.236, 7.869, 10.066], [5.628, 9.206, 11.96], [2.226, 9.942, 10.635], [1.919, 0.622, 11.752], [0.112, 4.971, 11.21], [1.808, 2.898, 5.792], [3.081, 8.616, 6.652], [8.794, 0.38, 15.885], [2.062, 8.826, 23.844], [9.128, 0.011, 20.174], [5.562, 8.824, 23.839], [5.519, 7.695, 19.709], [0.546, 6.535, 19.609], [3.17, 0.586, 15.305], [3.812, 2.426, 23.406], [3.983, 4.938, 18.366], [3.814, 1.107, 19.635], [2.908, 5.836, 15.506], [2.122, 2.433, 20.0], [3.815, 3.896, 22.015], [7.314, 3.894, 22.024], [7.04, 6.488, 19.809], [2.07, 6.383, 23.788], [3.707, 10.215, 18.098], [0.311, 3.898, 22.027], [7.311, 2.422, 23.41], [7.402, 10.199, 17.973], [10.329, 2.495, 15.884], [9.061, 6.382, 23.795], [3.844, 6.649, 19.645], [0.263, 1.452, 19.766], [0.502, 0.418, 17.799], [8.385, 8.252, 15.892], [2.057, 5.204, 20.15], [2.065, 3.574, 23.835], [7.316, 1.169, 21.824], [4.088, 2.297, 16.046], [3.82, 6.424, 21.829], [0.304, 1.172, 21.829], [1.058, 5.537, 17.882], [5.564, 5.013, 22.312], [0.309, 9.144, 22.03], [7.315, 6.422, 21.833], [5.611, 3.404, 16.946], [3.81, 9.144, 22.023], [9.06, 3.573, 23.843], [8.902, 3.903, 18.551], [2.148, 3.816, 18.472], [3.813, 7.675, 23.416], [1.515, 6.931, 16.387], [0.312, 7.677, 23.423], [9.062, 5.014, 22.319], [1.97, 10.471, 20.097], [5.563, 1.13, 23.776], [7.312, 7.674, 23.42], [3.811, 1.169, 21.824], [2.112, 7.797, 20.057], [7.314, 9.141, 22.025], [5.563, 6.38, 23.789], [1.973, 9.145, 18.485], [0.31, 2.426, 23.414], [5.618, 2.59, 19.524], [5.563, 10.258, 22.306], [0.314, 6.425, 21.838], [9.06, 8.825, 23.848], [2.06, 10.261, 22.312], [5.559, 3.572, 23.836], [4.137, 9.241, 16.249], [4.039, 3.805, 14.758], [7.048, 4.911, 18.44], [9.181, 5.464, 19.961], [2.06, 1.134, 23.78], [9.06, 10.261, 22.313], [7.423, 1.003, 19.675], [2.065, 5.014, 22.313], [0.249, 3.071, 18.47], [9.058, 1.131, 23.786], [8.888, 2.509, 20.03], [5.473, 5.21, 20.258], [2.394, 10.452, 13.152], [5.5, 3.988, 18.519], [7.256, 1.363, 16.323], [5.597, 0.152, 20.203], [2.391, 3.632, 16.322], [8.306, 6.458, 14.308], [9.16, 4.407, 16.638], [4.555, 8.6, 14.386], [9.933, 4.267, 14.393], [7.387, 2.43, 15.17], [3.313, 7.592, 17.855], [9.753, 3.772, 15.635], [10.396, 0.835, 16.181], [2.156, 0.238, 14.442], [7.926, 7.703, 14.694], [0.833, 0.235, 14.876], [7.784, 2.169, 17.834], [8.096, 7.631, 18.541], [0.316, 6.729, 14.844], [2.139, 8.863, 16.225], [7.437, 8.618, 17.328], [5.598, 0.724, 16.166], [3.093, 4.513, 15.461], [0.406, 7.918, 18.103]]}, "structure_after_r2SCAN": {"cell_angstrom": [10.5, 10.5, 29.0], "elements": "O Si O Si O O Si Si O Si O Si O O O O Si O O O O Si Si O O O Si O O O O O Si O O O O Si O O O O Si O O Si Si Si O O O Si O O Si O O O O O O Si Si O O O O O Si Si Si Si O O O O O Hf O Hf O Hf O O O O Hf O O O Hf O O O Hf Hf O O O O O Hf O O O Hf O O O O O Hf Hf Hf Hf Hf Hf O O Hf O O O O Hf Hf O Hf O O Hf O Hf O O O O Hf Hf Hf O O O O O V V O O O O O O O O B V B B O O O O O V O B O", "tags": "110001111000001110101000011001101010100010010100000011001001111111111100121211121111221212211211111221221222122112122122212212122222111122121211111111111111111111111111", "positions_angstrom": [[5.939, 7.67, 16.819], [6.945, 2.456, 11.163], [5.775, 4.204, 5.413], [0.482, 7.724, 6.057], [7.397, 4.171, 7.423], [2.963, 3.607, 9.742], [5.817, 10.319, 10.848], [5.751, 7.996, 13.205], [6.656, 3.825, 12.012], [7.151, 4.893, 5.976], [1.87, 5.605, 8.292], [2.647, 4.184, 8.302], [4.549, 8.046, 6.314], [10.038, 4.964, 7.288], [6.973, 2.692, 9.542], [5.722, 5.632, 10.488], [5.655, 7.024, 9.739], [0.224, 9.252, 5.512], [7.125, 7.799, 9.762], [6.677, 8.81, 7.427], [5.856, 1.29, 11.531], [1.114, 0.074, 5.965], [10.056, 5.0, 5.657], [2.691, 8.866, 8.218], [0.391, 0.531, 7.333], [1.65, 4.631, 11.697], [2.859, 3.604, 11.339], [0.072, 7.45, 7.632], [1.223, 1.496, 5.184], [10.364, 5.818, 9.866], [0.375, 0.957, 11.903], [8.544, 4.627, 5.152], [3.381, 9.185, 9.676], [0.797, 4.043, 5.176], [2.685, 2.017, 11.668], [3.434, 2.932, 5.468], [7.075, 10.254, 9.812], [5.918, 7.465, 6.946], [4.088, 4.281, 7.567], [10.306, 6.548, 5.174], [3.729, 1.773, 17.963], [8.363, 1.619, 7.518], [0.286, 5.98, 8.313], [10.153, 3.384, 10.786], [2.669, 10.062, 6.018], [9.696, 5.399, 13.978], [9.507, 0.617, 8.14], [7.537, 9.067, 8.773], [5.611, 6.534, 8.238], [2.092, 7.518, 6.005], [8.942, 9.605, 8.245], [4.738, 3.371, 6.371], [8.351, 1.821, 11.683], [9.886, 1.142, 9.59], [7.131, 2.637, 7.908], [1.788, 3.089, 7.43], [9.86, 5.581, 12.383], [5.706, 2.26, 7.141], [6.842, 6.506, 6.009], [7.223, 8.156, 13.898], [4.554, 10.295, 9.812], [9.815, 1.826, 11.024], [5.54, 5.024, 11.953], [5.608, 6.389, 12.859], [4.128, 4.258, 12.062], [4.237, 7.819, 10.086], [5.742, 9.111, 11.977], [2.223, 9.887, 10.625], [1.946, 0.568, 11.741], [0.134, 4.868, 11.17], [1.808, 2.898, 5.792], [3.081, 8.616, 6.652], [8.911, -0.173, 15.851], [2.173, 8.209, 23.77], [9.236, -0.595, 20.093], [5.673, 8.207, 23.766], [5.636, 7.08, 19.653], [0.644, 5.946, 19.552], [3.206, 0.078, 15.357], [3.924, 1.809, 23.332], [4.099, 4.361, 18.287], [3.933, 0.527, 19.573], [2.881, 5.234, 15.384], [2.227, 1.832, 19.924], [3.926, 3.279, 21.941], [7.425, 3.278, 21.95], [7.153, 5.868, 19.738], [2.182, 5.766, 23.714], [3.785, 9.666, 18.044], [0.422, 3.282, 21.953], [7.422, 1.805, 23.336], [7.479, 9.628, 17.916], [10.44, 1.963, 15.682], [9.172, 5.765, 23.721], [3.954, 6.057, 19.581], [0.371, 0.851, 19.688], [0.605, -0.131, 17.706], [8.451, 7.774, 15.862], [2.164, 4.602, 20.08], [2.176, 2.958, 23.762], [7.427, 0.553, 21.75], [4.217, 1.76, 15.988], [3.931, 5.807, 21.756], [0.415, 0.556, 21.755], [1.144, 4.953, 17.83], [5.676, 4.396, 22.238], [0.42, 8.527, 21.956], [7.426, 5.805, 21.759], [5.766, 2.859, 16.836], [3.922, 8.527, 21.949], [9.171, 2.956, 23.77], [9.032, 3.308, 18.469], [2.25, 3.232, 18.414], [3.924, 7.058, 23.342], [1.552, 6.354, 16.331], [0.423, 7.061, 23.349], [9.173, 4.397, 22.246], [2.068, 9.872, 20.034], [5.674, 0.513, 23.702], [7.423, 7.057, 23.346], [3.922, 0.552, 21.75], [2.211, 7.2, 20.004], [7.425, 8.525, 21.952], [5.674, 5.763, 23.715], [2.061, 8.55, 18.434], [0.421, 1.809, 23.34], [5.774, 1.997, 19.45], [5.674, 9.641, 22.233], [0.425, 5.808, 21.764], [9.171, 8.208, 23.774], [2.171, 9.644, 22.239], [5.67, 2.955, 23.762], [4.216, 8.702, 16.24], [4.04, 3.202, 14.637], [7.161, 4.294, 18.377], [9.292, 4.86, 19.899], [2.171, 0.517, 23.706], [9.171, 9.645, 22.24], [7.535, 0.419, 19.608], [2.176, 4.398, 22.24], [0.365, 2.458, 18.378], [9.169, 0.514, 23.713], [9.011, 1.917, 19.96], [5.579, 4.591, 20.178], [2.502, 10.388, 13.108], [5.6, 3.386, 18.435], [7.362, 0.828, 16.246], [5.706, -0.441, 20.129], [2.493, 3.047, 16.294], [8.224, 6.016, 14.289], [9.261, 3.814, 16.553], [4.653, 8.35, 14.328], [9.862, 3.789, 14.26], [7.528, 1.868, 15.074], [3.415, 7.015, 17.815], [9.8, 3.223, 15.492], [10.498, 0.312, 16.091], [2.236, -0.152, 14.416], [7.954, 7.297, 14.65], [0.926, -0.39, 14.828], [7.907, 1.598, 17.762], [8.191, 7.032, 18.479], [0.25, 6.202, 14.886], [2.238, 8.264, 16.183], [7.501, 8.045, 17.297], [5.711, 0.188, 16.107], [3.118, 3.916, 15.365], [0.489, 7.339, 18.062]]}, "run_times": ["melt and quench of 2 cells with the learned potential PET-MAD, 64 runs (168 atoms): 3,073 to 8,856 s each on 4 vCPUs (AMD EPYC, Intel Xeon).", "r²SCAN relaxation, 128 runs (168 atoms): 133 to 904 s each on 16 vCPUs (AMD EPYC, Intel Xeon).", "HSE06 single point, 4 runs (168 atoms): 426 to 1,150 s each on 16 vCPUs (AMD EPYC, Intel Xeon)."]}